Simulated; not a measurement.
{"formula": "LaRhCu2", "space_group": "Pmmn", "property": "optical response and colour of a metal", "method": {"name": "r²SCAN", "program": "dft", "known_error": "In our tests on 21 metals, its reflectance near 633 nm missed the measured one by 4 percentage points in the median, but by 19 to 28 in copper, TiN and AuAl₂, and in an earlier test by 38 in VN."}, "notes": ["The spectrum is that of independent particles, without local fields or spin–orbit coupling. The free electrons' damping isn't calculated, but taken as 0.1 eV. The transitions between bands are smeared by 0.1 eV, and their lifetimes, which would smooth peaks and dips, are left out.", "A reflectance is a flat surface's at normal incidence, and the colour is that of its mirror reflection in daylight. They and ε are means over polarisations. The film is free-standing and has that mean ε, and the sunlight is AM1.5G. The sphere is far smaller than the wavelength, and a value for a range is a mean over photon energy.", "r²SCAN puts the filled d bands of Cu too high, so any transitions from them begin too low, in a true metal by some tenths of an eV. r²SCAN misplaces the f levels of La, so the transitions from or to them are unreliable.", "The lowest plasmon is taken as the first energy at which ε₁ rises through zero with an ε₂ under 2, or under 5 if that zero is sharp. The strongest peak of energy loss can lie far higher. Over 8 eV ε₁ often grazes zero, so the plasmon can be many eV wide, and another zero could have counted. Its energy hasn't been tested against measurement."], "values": {"unscreened_plasma_energy_of_free_electrons_eV": 4.12, "least_unscreened_plasma_energy_over_polarisations_eV": 3.96, "polarisation_of_plasmon_and_onset": "none, as they are those of the mean ε", "lowest_plasmon_eV": 11.64, "interband_onset_eV": null, "reflectance_percent": {"450 nm": 50, "550 nm": 51, "633 nm": 52, "650 nm": 53}, "permittivity_at_633_nm": {"ε1": 0.4, "ε2": 19}, "interband_ε2": {"0.5 eV": 79, "0.75 eV": 46, "1 eV": 23, "1.25 eV": 22, "1.5 eV": 20, "2 eV": 18, "3 eV": 15, "5 eV": 7.9}, "colour_CIELAB": {"L*": 77, "a*": 1, "b*": 1, "C*": 1}, "sunlight_absorbed_by_an_opaque_piece_percent": 42, "daylight_through_a_10_nm_film_percent": 25, "width_of_hyperbolic_range_eV": 0.0, "absorption_of_a_small_sphere_in_water_um2_per_um3": {"400 to 700 nm": 15, "700 to 1350 nm": 6.1}, "mean_interband_ε2_from_800_to_2500_nm": 35}, "structure": {"origin_choice": 2, "cell": {"a": 4.391, "b": 5.353, "c": 6.062}, "sites": [["La", "2a", 0.25, 0.25, 0.1159], ["Rh", "2b", 0.25, 0.75, 0.2532], ["Cu", "4e", 0.25, 0.0208, 0.6054]], "relaxed_in": "r²SCAN", "starting_structure": "a calculated one from the Alexandria database"}, "ground_state": {"method": "r²SCAN", "program": "dft", "energy_above_hull_meV_per_atom": 99, "magnetic_order": "none"}, "notes_on_the_results": {"notes": ["The free electrons' plasma energy is 4.12 eV (4.2 along a, 4.2 along b and 4.0 along c). The mean ε₁ first rises through zero at 1.48 eV, but with an ε₂ of 21 that is too damped to count as a plasmon. The lowest zero that is sharp, or has little loss, is the plasmon at 11.64 eV.", "The mean ε₂ of the transitions between bands is already over 1 at 0.3 eV, the lowest energy that is looked at, so no onset is given. A clear window, in which it stays under 1 just above the plasmon, is looked for only where the plasmon lies under 5 eV.", "At 633 nm, by axis, ε is −1.1 + 14i along a, 0.07 + 21i along b and 2.2 + 21i along c. Depending on the polarisation, it reflects 50% along a, 55% along b and 53% along c, a contrast of 5 points.", "The absorption of a small sphere of it in water has no strong, clear peak between 0.5 and 5 eV, but rises to 67 μm² per μm³ by 5 eV. The sphere's plasmon needs ε₁ near −3.5 and a small ε₂.", "From 1.06 eV to 2.04 eV, ε₁ is negative for one polarisation and positive for another, and that is the widest of several such stretches. But to count as hyperbolic it has to be larger in size than ε₂ in both, and no such range is 0.05 eV wide. Within that stretch it comes nearest at 1.39 eV, where ε is −8.4 + 16i along a, −3.3 + 25i along b and 7.3 + 21i along c."]}, "run_times": {"this_property": ["r²SCAN single point with independent-particle optics (8 atoms, 420 k-points, 210-point k-mesh for the optics, 145 bands, k·p interpolation between the k-points): 1.7 min on 4 vCPUs (AMD EPYC)."]}}